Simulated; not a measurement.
{"formula": "Mg3CrBr8", "space_group": "C2/m", "property": "effective masses", "method": {"name": "r²SCAN+U+rVV10 without spin–orbit coupling or phonons, as the bare bands' conductivity masses, averaged over each edge's carriers at 300 K", "program": "The DFT code and BoltzTraP2 26.3.1"}, "notes": ["The layers lie in the ab plane.", "A carrier's mass is the harmonic mean over directions.", "The distance to the next band is the least at one k-point, among the states within 0.1 eV of the edge.", "The masses are averaged over magnetic domains.", "The moments are held in their order, which a real crystal may have lost at 300 K. Another order, even of nearly the same energy, can halve or double a heavy mass.", "Values are capped at 50 mₑ. A heavier mass is only rough, and the interpolation's noise can make it far too light.", "These masses can depend strongly on the U, and with the same U two codes differed by a quarter in one of our tests. Real carriers in such a crystal may hop as small polarons, which are left out.", "The remaining notes are on the crystal's structure and ground state.", "In our tests on five chlorides and bromides, the gap in r²SCAN with a U was up to 1.5 eV too narrow.", "r²SCAN+U+rVV10 can choose the wrong magnetic order, or give one to a crystal that really has none."], "caution": "Some of these results are doubtful; see the notes after them.", "structure": {"cell": {"a": 13.134, "b": 7.727, "c": 7.71, "beta": 125.71}, "sites": [["Mg", "2a", 0, 0, 0], ["Mg", "4e", 0.25, 0.25, 0], ["Cr", "2b", 0, 0.5, 0], ["Br", "4i", 0.2499, 0, 0.2395], ["Br", "4i", 0.2606, 0, 0.7653], ["Br", "8j", 0.0028, 0.2445, 0.7582]], "relaxed_in": "r²SCAN+U+rVV10 (U = 1 eV on Cr)", "starting_structure": "a calculated one from the Alexandria database"}, "values": {"electron_mass_mₑ": 3.9, "electron_masses_by_direction_mₑ": {"at 15° from the normal to the bc plane": 2.6, "along b": 4.9, "at 15° from c": 5.5}, "electron_mass_within_layers_mₑ": 3.5, "electron_density_of_states_mass_mₑ": 3.6, "effective_density_of_conduction_states_at_300_K_per_cm3": 1.7e+20, "distance_to_the_next_conduction_band_of_its_spin_eV": 2.18, "hole_mass_mₑ": "over 50", "hole_masses_by_direction_mₑ": {"along b": 47, "at 6° from c": "over 50", "at 6° from the normal to the bc plane": "over 50"}, "hole_mass_within_layers_mₑ": "over 50", "hole_density_of_states_mass_mₑ": 15, "effective_density_of_valence_states_at_300_K_per_cm3": 1.4e+21, "distance_to_the_next_valence_band_of_its_spin_eV": 1.1}, "ground_state": {"method": "r²SCAN+U+rVV10", "program": "dft", "energy_above_hull_meV_per_atom": 10, "magnetic_order": "antiferromagnetic", "kind_of_order_is_decided_in_this_method": false}, "notes_on_the_results": {"notes": ["Holes: 47.3 mₑ along b, 59 at 6° from c and 140 at 6° from the normal to the bc plane, with a harmonic mean of 66. Within the layers the mass runs from 47.3 mₑ along b to 88 along a, with a harmonic mean of 61, or 48.6 with the heavier counted as 50. Their density-of-states mass, with all bands and valleys, is 14.8 mₑ. At the edge's own wavevector, the next band of its spin lies 1.19 eV lower. Among the states within 0.1 eV of the edge, that vertical distance falls to about 1.10 eV.", "The gap of these bands, 1.10 eV, is well under HSE06's, 2.59, but HSE06 can overstate the gaps of such compounds, so either may be the nearer.", "The magnetic cell is twice as large as the crystal's primitive cell. That folds the bands, so the next band can be the same one, brought from another wavevector.", "The remaining notes are on the crystal's structure and ground state.", "The magnetic order is undecided, since the lowest states are too close to rank with confidence.", "The gap depends on the order: in r²SCAN+U+rVV10 and on the same k-points, another state, with a net moment of 4.0 μB per formula unit, has a gap that is 0.42 eV narrower."], "on_the_method": {"known_error": "We have no test on magnets or on bands as narrow as its electrons' and holes', whose masses depend strongly on the functional and the U, and whose real carriers often hop as small polarons."}}, "run_times": {"this_property": ["r²SCAN+U+rVV10 single point with band energies, 4 runs (24 atoms, 64 k-points, spin-polarised): from 68 s (bands at 46 k-points) to 4.8 min (bands at 320 k-points) on 16 vCPUs (Intel Xeon), summing to 12 min.", "BoltzTraP2, band interpolation and Boltzmann transport (24 atoms, 4 bands, 257 irreducible k-points): 2 s on 4 vCPUs (AMD EPYC).", "Together these used 3.1 vCPU-hours."]}}